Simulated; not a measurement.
{"formula": "LuCo2Ge2", "space_group": "I4/mmm", "property": "relaxed structure and formation energy", "method": {"name": "r²SCAN", "program": "dft", "known_error": "On magnetic metals in our tests, it missed measured formation enthalpies by 0.08 eV per atom and volumes by 2% on average. Its competing phases and elements may have used one too. Put on one zero, their energies agreed within 0.13 meV per atom in nine of ten, but about one magnetic run in fifty ended in another state."}, "notes": ["A learned potential took the relaxation's first steps, and DFT finished it. No distortion of lower symmetry was looked for, except any that an order of spins or orbitals brings, so the crystal may be unstable against one.", "The hull is built from a list of measured and predicted phases of these elements, in the same method. Most of those were relaxed by a learned potential and then loosely by DFT, which in a few left the potential's cell as it was.", "In our tests the cohesive energies of 22 transition metals missed by 0.4 eV per atom on average, and a compound carries its elements' errors in proportion.", "The states at the Fermi level are averaged over about 0.1 eV.", "The formation energy is relative to hcp Lu (ferromagnetic in r²SCAN, unlike the real metal; the moments lower it by about 25 meV per atom), ferromagnetic fcc Co (lower in r²SCAN than its usual form) and diamond Ge.", "Our list of phases has no other structure of this formula, so none was compared.", "r²SCAN puts the magnetic metals Cr, Fe and Co too low in energy beside many of their compounds, so one that has been made can seem unstable, most of all where that element is among its competing phases. In our tests, the formation energies of CoSb, Co₂P, Zr₂Co, HfCo₂, FeGe, FeSi and Cr₃Si lay about 0.1 to 0.2 eV per atom above measured ones, but those of Pt's alloys with Cr or Fe (CrPt₃, FePt, FePt₃ and Fe₃Pt) lay about as far below."], "caution": "Some of these results are doubtful; see the notes after them.", "structure": {"cell": {"a": 3.892, "c": 9.997}, "sites": [["Lu", "2a", 0, 0, 0], ["Co", "4d", 0, 0.5, 0.25], ["Ge", "4e", 0, 0, 0.3745]], "relaxed_in": "r²SCAN", "before_relaxation": {"source": "a calculated one from the Materials Project", "space_group": "I4/mmm", "cell": {"a": 3.881, "c": 9.948}, "sites": [["Lu", "2a", 0, 0, 0], ["Co", "4d", 0, 0.5, 0.25], ["Ge", "4e", 0, 0, 0.3739]]}}, "values": {"formation_energy_eV_per_atom": -0.497, "energy_above_hull_meV_per_atom": 0, "cohesive_energy_eV_per_atom": 4.81, "band_gap_eV": 0.0, "states_at_fermi_level_per_eV_per_atom": 0.35, "unenhanced_sommerfeld_coefficient_mJ_per_K2_per_mol_of_atoms": 0.82, "density_g_per_cm3": 9.61, "volume_Å3_per_atom": 15.14, "magnetic_order": "antiferromagnetic", "kind_of_order_is_decided_in_this_method": true, "net_moment_μB_per_formula_unit": 0.0, "dimensions_of_bonding": 3, "is_polar": false, "nearest_neighbours_Å": {"Co–Ge": 2.31, "Lu–Ge": 3.02}, "neighbours": {"Lu": "8 Ge at 3.02 Å and 8 Co at 3.17 Å", "Co": "4 Ge at 2.31 Å, 4 Co at 2.75 Å and 4 Lu at 3.17 Å", "Ge": "4 Co at 2.31 Å, 1 Ge at 2.51 Å and 4 Lu at 3.02 Å"}, "shortest_distances_of_other_pairs_Å": {"Lu–Lu": 3.89}, "lowest_mixture_of_other_formulas": [{"formula": "Lu2Co3Ge5", "space_group": "C2/c", "share_of_atoms": 0.5, "formation_energy_eV_per_atom": -0.468, "structure_is_by_analogy": true}, {"formula": "Lu4Co7Ge6", "space_group": "Im-3m", "share_of_atoms": 0.425, "formation_energy_eV_per_atom": -0.501, "structure_is_by_analogy": true}, {"formula": "Co", "share_of_atoms": 0.075}], "energy_above_that_mixture_meV_per_atom": -50}, "notes_on_the_results": {"notes": ["The relaxed crystal is itself among the listed phases, one from the Materials Project, and the Materials Project or the COD lists a sample in its space group.", "DFT often gives a metal weak moments that the real one lacks, so this one's may not be real."]}, "run_times": {"relaxation_and_ground_state": ["r²SCAN single point, 12 runs: from 5 s (5 atoms, 512 k-points, light settings) to 24 s (10 atoms, 256 k-points, spin-polarised, light settings) on 4 vCPUs (AMD EPYC), summing to 2.5 min.", "r²SCAN single point, 3 runs (10 atoms, spin-polarised): from 11 s (288 k-points, light settings) to 14 s (600 k-points) on 16 vCPUs (AMD EPYC), summing to 38 s.", "r²SCAN relaxation, 2 runs (5 atoms, 512 k-points): 12 s (6 steps) and 12 s (5 steps) on 4 vCPUs (AMD EPYC).", "r²SCAN relaxation (10 atoms, 256 k-points, spin-polarised, 6 steps): 13 s on 16 vCPUs (AMD EPYC).", "r²SCAN single point with band energies (10 atoms, 600 k-points, bands at 156 k-points, spin-polarised): 20 s on 16 vCPUs (AMD EPYC).", "Together these used 31 vCPU-minutes."]}}